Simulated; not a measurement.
{"formula": "MgCdO2", "space_group": "R3m", "property": "point defect", "of": {"defect": "Al on Mg's site"}, "method": {"name": "r²SCAN supercell at one k-point, searched from several starting structures in PBEsol, corrected for its size, and set against HSE06's band edges", "program": "VASP 6.6.1, with our DFT code for the band edges and the permittivity, and pydefect 0.10.1 for the correction"}, "notes": ["Charges from +1 to −1 were calculated, in a supercell of 64 atoms whose images lie 9.6 Å apart. There, at one mean-value k-point, away from Γ, VASP relaxed ten defect structures with PBEsol, and then, with r²SCAN, the best at each charge that the defect held. A relaxation stops, often at its first step in the second functional, once it is predicted to gain under 4 meV more in the first or 8 meV in the second, and that gain is counted. One that runs out of steps may have up to 50 meV left. The size correction (after Kumagai and Oba) uses a static permittivity of 7.1 to 8.0 by axis.", "Only the nearest neighbours are listed, so longer bonds may be left out.", "The remaining notes are on the crystal's structure and ground state.", "The gap of an oxide of Zn, Cd, In or tetravalent Sn in r²SCAN is often half the real one."], "caution": "Some of these results are doubtful; see the notes after them.", "structure": {"cell": {"a": 3.37, "c": 17.02}, "sites": [["Mg", "3a", 0, 0, 0], ["Cd", "3a", 0, 0, 0.4965], ["O", "3a", 0, 0, 0.3676], ["O", "3a", 0, 0, 0.8858]], "relaxed_in": "r²SCAN", "starting_structure": "a calculated one from the Alexandria database"}, "values": {"host_band_gap_eV": 2.17, "stable_charges": [1, 0], "transition_levels": [{"charges": "+1/0", "above_valence_band_eV": 2.12, "below_conduction_band_eV": 0.06, "kind": "shallow donor"}], "formation_energy_with_fermi_level_at_valence_band_top_eV": {"+1": -2.06, "0": 0.06}, "formation_energy_with_fermi_level_in_mid_gap_eV": -0.97, "growth_for_these_energies": {"favours_the_defect": "most", "chemical_potentials_from_elements_at_0_K_eV": {"Al": -4.65, "Mg": -3.43}, "in_equilibrium_with": ["the phases into which the crystal would decompose, in its place", "elemental Cd", "solid CdO from the Materials Project", "solid MgO from the Materials Project", "solid MgAl₂O₄ from the Materials Project"]}}, "ground_state": {"method": "r²SCAN", "program": "our DFT code", "energy_above_hull_meV_per_atom": 153, "magnetic_order": "none"}, "notes_on_the_results": {"notes": ["Aligned by the mean electrostatic potential, HSE06's valence-band top lies 0.71 eV below r²SCAN's, and its conduction-band bottom 0.26 eV above r²SCAN's, whose gap is 1.20 eV with the supercell's settings. Unless it is said below, a deep level stays put while those edges move, so its depth changes by that edge's shift.", "The level (+1/0) is shallow: no deeper state of its electron was found by a search that began in PBEsol, and a hydrogen-like model with a calculated band mass of 0.26 free-electron masses binds it by roughly 0.059 eV.", "At a charge of +1, it has 4 O at 1.76 to 1.83 Å, where Mg had 4 O at 1.94 to 2.03 Å.", "These energies put the crystal 153 meV per atom above its competing phases of other formulas, so it is taken as level with them, which narrows the chemical potentials' range or fixes them.", "At a charge of −1 the extra electrons spread widely from each of the search's usual starting structures that settled in PBEsol, whose conduction band lies too low. So four distorted starting structures were relaxed again at a k-point where that band lies 1.06 eV higher. None gave a settled structure with those electrons localised in the gap. A DX centre isn't ruled out.", "O₂ is taken as no richer than at 1000 K and 1 bar, and all else is at 0 K. With the Fermi level less than 2.06 eV above the valence-band top its energy is below zero, so it would form until it had pushed the Fermi level back. No growth is in equilibrium with so unstable a crystal. Its own atoms' chemical potentials are on average 0.15 eV higher than those that are used, and one element's may be many times that, which would shift the formation energies, but not the levels.", "The remaining notes are on the crystal's structure and ground state.", "Another structure of this formula, one from OQMD in space group R-3m, lies 95 meV per atom below the crystal."], "on_the_method": {"known_error": "Twenty donors' levels were 0.15 eV from measured ones on average, but the seven deeper than 0.1 eV were 0.4 off and the worst 1.4; formation energies were 0.5 eV off for Schottky and Frenkel pairs, nearly all in halides, and a like calculation of neutral oxygen vacancies was 0.8 eV off."}}, "run_times": {"this_property": ["Our DFT code, r²SCAN single point (4 atoms, 196 k-points): 5 s on 4 vCPUs (Intel Xeon).", "Our DFT code, HSE06 single point (4 atoms, 256 k-points): 11 s on 16 vCPUs (Intel Xeon).", "Our DFT code, r²SCAN single point with band energies (4 atoms, 432 k-points, bands at 4 k-points): 5 s on 4 vCPUs (Intel Xeon).", "Our DFT code, r²SCAN DFPT Γ-point phonons, permittivity and Born charges with their ground state (4 atoms, 500 k-points, further k-points of its own for the field's response): 18 s on 16 vCPUs (Intel Xeon).", "pydefect, finite-size charge corrections, 9 runs: 2 to 4 s each on 4 vCPUs, summing to 25 s.", "Its runs, timed or not, include those on the perfect crystal, and any on an element, but not those behind its hull of competing phases."]}}